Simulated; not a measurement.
{"formula": "BiAuOS", "space_group": "C2/m", "property": "relaxed structure and formation energy", "method": {"name": "r²SCAN", "program": "dft", "known_error": "On compounds other than oxides and halides in our tests, it missed measured formation enthalpies by 0.06 eV per atom and volumes by 1.6% on average. Its competing phases and elements may have used any of our builds. Put on one zero, their energies agreed within 0.13 meV per atom in nine of ten, but about one magnetic run in fifty ended in another state."}, "notes": ["A learned potential took the relaxation's first steps, and DFT finished it. No distortion of lower symmetry was looked for, except any that an order of spins or orbitals brings, so the crystal may be unstable against one.", "The hull is built from a list of measured and predicted phases of these elements, in the same method. Most of those were relaxed by a learned potential and then loosely by DFT, which in a few left the potential's cell as it was.", "In our tests the cohesive energies of 22 transition metals missed by 0.4 eV per atom on average, and a compound carries its elements' errors in proportion.", "Without spin–orbit coupling, which lowers free atoms of Tl, Pb, Bi and Po, the cohesive energy is too high.", "Our list of phases has no other structure of this formula, so none was compared."], "caution": "Some of these results are doubtful; see the notes after them.", "structure": {"cell": {"a": 5.72, "b": 5.675, "c": 9.246, "beta": 93.45}, "sites": [["Bi", "4i", 0.2149, 0, 0.3671], ["Au", "4e", 0.25, 0.25, 0], ["O", "4h", 0, 0.2431, 0.5], ["S", "4i", 0.2442, 0, 0.7926]], "relaxed_in": "r²SCAN", "before_relaxation": {"source": "a calculated one from the Open Quantum Materials Database", "space_group": "C2/m", "cell": {"a": 5.724, "b": 5.735, "c": 9.13, "beta": 92.16}, "sites": [["Bi", "4i", 0.2299, 0, 0.365], ["Au", "4e", 0.25, 0.25, 0], ["O", "4h", 0, 0.2459, 0.5], ["S", "4i", 0.2444, 0, 0.7898]]}}, "values": {"formation_energy_eV_per_atom": -0.686, "energy_above_hull_meV_per_atom": 29, "cohesive_energy_eV_per_atom": 3.56, "band_gap_eV": 0.0, "states_at_fermi_level_per_eV_per_atom": 0.008, "unenhanced_sommerfeld_coefficient_mJ_per_K2_per_mol_of_atoms": 0.02, "density_g_per_cm3": 10.07, "volume_Å3_per_atom": 18.72, "magnetic_order": "none", "formation_energy_with_spin_orbit_eV_per_atom": -0.574, "band_gap_with_spin_orbit_eV": 0.0, "states_at_fermi_level_with_spin_orbit_per_eV_per_atom": 0.019, "dimensions_of_bonding": 3, "is_polar": false, "nearest_neighbours_Å": {"Bi–O": 2.26, "Au–S": 2.38}, "neighbours": {"Bi": "4 O (2 at 2.26 and 2 at 2.46 Å) and 3 S (1 at 2.93 and 2 at 3.21 Å) [1 more S at 3.51 Å]", "Au": "2 S at 2.38 Å (180° apart) and 4 Au (2 at 2.84 and 2 at 2.86 Å)", "O": "4 Bi (2 at 2.26 and 2 at 2.46 Å)", "S": "2 Au at 2.38 Å (73° apart) and 3 Bi (1 at 2.93 and 2 at 3.21 Å)"}, "shortest_distances_of_other_pairs_Å": {"Bi–Bi": 3.58, "Bi–Au": 3.7}, "lowest_mixture_of_other_formulas": [{"formula": "Bi2OS2", "space_group": "P4/nmm", "share_of_atoms": 0.312, "formation_energy_eV_per_atom": -0.743, "structure_is_from": "the Materials Project"}, {"formula": "Bi2O2(SO4)", "space_group": "C2/c", "share_of_atoms": 0.281, "formation_energy_eV_per_atom": -1.479, "structure_is_from": "OQMD"}, {"formula": "Au", "share_of_atoms": 0.25}, {"formula": "Bi2S3", "space_group": "Pnma", "share_of_atoms": 0.156, "formation_energy_eV_per_atom": -0.427, "structure_is_from": "the Materials Project"}], "energy_above_that_mixture_meV_per_atom": 29}, "notes_on_the_results": {"notes": ["The values with spin–orbit coupling rest on a further run, with no atom moved. All the others leave it out. In our tests on four compounds of Pb, formation energies lay 0.12 eV per atom below measured enthalpies on average without the coupling, and 0.03 below with it. The coupling's change in the states at the Fermi level is only rough, above all near a band's edge, since its tetrahedra aren't corrected for the bands' curvature. The states vary steeply with energy near the Fermi level, so their average can be far from the density at that level itself.", "The states at the Fermi level are averaged over about 0.1 eV. The mesh of k-points doesn't resolve so few, so they and the Sommerfeld coefficient are only rough.", "Through its 4 O and 3 S, Bi shares edges with 8 Bi, and corners with 2 Bi. That count leaves out Au.", "The formation energy is relative to rhombohedral Bi, fcc Au, O₂ molecules and orthorhombic S₈.", "No lower state came from starting with parallel spins.", "Any gap is under 0.05 eV, as the valence and conduction bands touch or nearly do.", "With spin–orbit coupling it has no gap, as the valence and conduction bands overlap by at least 0.25 eV. Without it there is none, as they overlap by at least 0.02 eV. The two overlaps come from different k-points, so a change in them needn't all be the coupling's.", "Its bands, in r²SCAN, touch or overlap only slightly, and that functional can close a real gap."]}, "run_times": {"relaxation_and_ground_state": ["The learned potential PET-MAD, first guess at the structure, which DFT may not use (8 atoms): 12 s on 4 vCPUs (Intel Xeon).", "r²SCAN single point, 4 runs (8 atoms): from 12 s (64 k-points, spin-polarised) to 18 s (216 k-points, spin-polarised, light settings) on 4 vCPUs (AMD EPYC), summing to 60 s.", "r²SCAN single point (8 atoms, 576 k-points): 10 s on 16 vCPUs (AMD EPYC).", "r²SCAN relaxation (8 atoms, 256 k-points, 8 steps): 13 s on 16 vCPUs (AMD EPYC).", "r²SCAN single point with band energies, 2 runs (8 atoms, 300 k-points): 11 s (bands at 417 k-points) and 20 s (bands at 1,379 k-points) on 16 vCPUs (AMD EPYC).", "r²SCAN single point with band energies (8 atoms, 300 k-points, bands at 10 k-points): 15 s on 4 vCPUs (AMD EPYC).", "r²SCAN single point with density of states (8 atoms, 128 k-points, 1,024-point k-mesh for the density of states): 8 s on 16 vCPUs (AMD EPYC).", "r²SCAN+SOC single point with density of states (8 atoms, 128 k-points, 1,024-point k-mesh for the density of states): 25 s on 16 vCPUs (AMD EPYC).", "r²SCAN+SOC single point with band energies (8 atoms, 128 k-points, bands at 11 k-points): 9 s on 16 vCPUs (AMD EPYC).", "Together these used 31 vCPU-minutes."]}}